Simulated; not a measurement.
{"formula": "MgPdPt", "space_group": "Pnma", "property": "orbital make-up of the electronic states", "method": {"name": "r²SCAN, with Löwdin's projections of the states", "program": "our DFT code", "known_error": "In our tests on 61 crystals, our DFT code and VASP agreed within 0.05 eV on a centre and 1 point on a share nine times in ten, but another choice of orbitals often changes a share by 10 to 60% of itself, and typically moves a centre by 0.1 eV, or by 0.3 for an early metal's d and 0.7 for a metal's p."}, "notes": ["Our DFT code projects the states on free atoms' orbitals, made orthogonal by Löwdin's method, and our own script averages over energy, so counts and shares are approximate.", "A shell's centre is the mean energy of the middle 80% of its filled states, over all its element's atoms, and its marks are the means around their 10% and 90% points. Its count includes its share of the bonds, so a formally empty shell has one too.", "Energies are from the Fermi level, and states are counted down to −12 eV. A shell may have gaps between its marks, so its centre is a mean and needn't be a level. Weight in a distant band can pull a mark far out, and the centre too.", "Densities of states are of both spins, and are converged to about 5%, except beside narrow peaks and in dips. Those at the Fermi level are averaged over about 0.1 eV, so beside a steep edge they take in its tail.", "These states are calculated without spin–orbit coupling, which would split Pt 5d."], "caution": "Some of these results are doubtful; see the notes after them.", "structure": {"cell": {"a": 4.881, "b": 4.503, "c": 8.473}, "sites": [["Mg", "4c", 0.1567, 0.25, 0.1482], ["Pd", "4c", 0.1579, 0.25, 0.4891], ["Pt", "4c", 0.1717, 0.25, 0.8225]], "relaxed_in": "r²SCAN", "starting_structure": "a calculated one from the Alexandria database"}, "values": {"filled_shells": {"Pd 4d": {"electrons_per_atom": 9.5, "centre_eV": -2.72, "lower_mark_eV": -4.7, "upper_mark_eV": -0.9}, "Pt 5d": {"electrons_per_atom": 9.3, "centre_eV": -2.95, "lower_mark_eV": -4.8, "upper_mark_eV": -0.8}}, "states_at_the_fermi_level_per_eV_per_atom": 0.35, "mean_states_per_eV_per_atom_in_ranges_from_the_fermi_level": {"−1.5 to 0 eV": 1.06, "−0.3 to 0 eV": 0.47, "0 to 0.3 eV": 0.33, "0 to 1.5 eV": 0.33}, "shares_at_the_fermi_level_percent": {"Pt 5d": 34, "Pd 4d": 26, "the rest": 40}, "states_at_the_fermi_level_per_eV_per_atom_of_its_element": {"Pd 4d": 0.27, "Pt 5d": 0.35}}, "ground_state": {"method": "r²SCAN", "program": "our DFT code", "energy_above_hull_meV_per_atom": 57, "magnetic_order": "none"}, "notes_on_the_results": {"notes": ["Within 1.5 eV of the Fermi level the density of states, per eV and atom and averaged over about 0.1 eV, is highest (1.48) at −1.40 eV. Within 1.5 eV of the Fermi level it is lowest (0.27) at +1.40 eV.", "The rest of the states lies in shells that aren't named, such as most elements' outer s, or in no orbital, as between the atoms. At the Fermi level it is so large that the named shells are a poor description. Most metals' empty p shells aren't projected on, so their neighbours' counts and shares take in part of that weight."]}, "run_times": {"this_property": ["Our DFT code, r²SCAN single point with density of states (12 atoms, 280 k-points, 1,680-point k-mesh for the density of states): 37 s on 16 vCPUs (AMD EPYC)."]}}